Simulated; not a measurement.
{"formula": "YZrGa4", "space_group": "I-4m2", "property": "orbital make-up of the electronic states", "method": {"name": "r²SCAN, with Löwdin's projections of the states", "program": "our DFT code", "known_error": "In our tests on 61 crystals, our DFT code and VASP agreed within 0.05 eV on a centre and 1 point on a share nine times in ten, but another choice of orbitals often changes a share by 10 to 60% of itself, and typically moves a centre by 0.1 eV, or by 0.3 for an early metal's d and 0.7 for a metal's p."}, "notes": ["Our DFT code projects the states on free atoms' orbitals, made orthogonal by Löwdin's method, and our own script averages over energy, so counts and shares are approximate.", "A shell's centre is the mean energy of the middle 80% of its filled states, over all its element's atoms, and its marks are the means around their 10% and 90% points. Its count includes its share of the bonds, so a formally empty shell has one too.", "Energies are from the Fermi level, and states are counted down to −17 eV. A shell may have gaps between its marks, so its centre is a mean and needn't be a level. Weight in a distant band can pull a mark far out, and the centre too.", "Densities of states are of both spins, and are converged to about 5%, except beside narrow peaks and in dips. Those at the Fermi level are averaged over about 0.1 eV, so beside a steep edge they take in its tail.", "The rest of the states lies in shells that aren't named, such as most elements' outer s, or in no orbital, as between the atoms. Most metals' empty p shells aren't projected on, so their neighbours' counts and shares take in part of that weight.", "The d shell of Y is wide enough to take in part of the neighbours' states, so its weight in the filled states and at the Fermi level can be too high."], "structure": {"cell": {"a": 4.022, "c": 14.345}, "sites": [["Y", "2a", 0, 0, 0], ["Zr", "2c", 0, 0.5, 0.25], ["Ga", "4e", 0, 0, 0.4159], ["Ga", "4f", 0, 0.5, 0.6692]], "relaxed_in": "r²SCAN", "starting_structure": "a calculated one from the Alexandria database"}, "values": {"filled_shells": {"Y 4d": {"electrons_per_atom": 2.1, "centre_eV": -2.27, "lower_mark_eV": -7.3, "upper_mark_eV": -0.4}, "Zr 4d": {"electrons_per_atom": 3.0, "centre_eV": -1.68, "lower_mark_eV": -5.6, "upper_mark_eV": -0.4}, "Ga 4s": {"electrons_per_atom": 0.9, "centre_eV": -7.62, "lower_mark_eV": -10.0, "upper_mark_eV": -3.7}, "Ga 4p": {"electrons_per_atom": 2.4, "centre_eV": -3.23, "lower_mark_eV": -7.9, "upper_mark_eV": -0.9}}, "states_at_the_fermi_level_per_eV_per_atom": 0.24, "mean_states_per_eV_per_atom_in_ranges_from_the_fermi_level": {"−1.5 to 0 eV": 0.52, "−0.3 to 0 eV": 0.26, "0 to 0.3 eV": 0.3, "0 to 1.5 eV": 0.27}, "shares_at_the_fermi_level_percent": {"Zr 4d": 40, "Y 4d": 30, "Ga 4p": 26, "Ga 4s": 1, "the rest": 2}, "states_at_the_fermi_level_per_eV_per_atom_of_its_element": {"Y 4d": 0.44, "Zr 4d": 0.58, "Ga 4s": 0.004, "Ga 4p": 0.095}}, "ground_state": {"method": "r²SCAN", "program": "our DFT code", "energy_above_hull_meV_per_atom": 70, "magnetic_order": "none"}, "notes_on_the_results": {"notes": ["Within 1.5 eV of the Fermi level the density of states, per eV and atom and averaged over about 0.1 eV, is highest (0.66) at −0.95 eV. Within 1.5 eV of the Fermi level it is lowest (0.044) at +0.75 eV."]}, "run_times": {"this_property": ["Our DFT code, r²SCAN single point with density of states (6 atoms, 9×9×9 k-mesh, 17×17×17 k-mesh for the density of states): 33 s on 16 vCPUs (Intel Xeon)."]}}